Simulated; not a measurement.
{"formula": "TlAg(SO4)2", "space_group": "C2/m", "property": "electric field gradients and quadrupole couplings", "method": {"name": "r²SCAN", "program": "dft", "known_error": "In our tests on 74 crystals, 83 quadrupole couplings of various elements lay typically 10% from the measured ones, and within 25% four times in five, though small ones can be far off."}, "notes": ["The gradients are for atoms at rest. Vzz is the tensor's principal value of largest size. A coupling is the size of eQVzz/h, for the isotope's tabulated quadrupole moment Q (Stone, IAEA, INDC(NDS)-0833, 2021). A site's number counts its element's sites in the structure's order.", "Spin–orbit coupling is left out, which can move the gradients at and beside Tl. In our tests it moved some heavy elements' by next to nothing, and Bi's in Bi₂Se₃ by over half.", "We haven't compared a gradient at Tl with measurement, so the known error doesn't cover it.", "The remaining notes are on the crystal's structure and ground state.", "r²SCAN puts Cu's and Ag's filled d levels too high, so such a compound's gap is typically 0.8 to 1.5 eV too narrow, and can close."], "structure": {"cell": {"a": 8.267, "b": 5.402, "c": 7.503, "beta": 90.57}, "sites": [["Tl", "2a", 0, 0, 0], ["Ag", "2c", 0, 0, 0.5], ["S", "4i", 0.3627, 0, 0.2278], ["O", "4i", 0.266, 0, 0.0596], ["O", "4i", 0.2699, 0, 0.3895], ["O", "8j", 0.0295, 0.2754, 0.7762]], "relaxed_in": "r²SCAN", "starting_structure": "a guess, made by putting other elements into another crystal's structure, and relaxing or resizing it with learned potentials"}, "values": {"sites": {"Tl": {"Vzz_1e21_V_per_m2": -2.31, "asymmetry": 0.1}, "Ag": {"Vzz_1e21_V_per_m2": -4.81, "asymmetry": 0.55}, "S": {"Vzz_1e21_V_per_m2": -2.81, "asymmetry": 0.04, "isotope": "33S", "quadrupole_coupling_size_MHz": 4.72, "highest_NQR_line_MHz": 2.36}, "O1": {"Vzz_1e21_V_per_m2": 14.7, "asymmetry": 0.39, "Vzz_axis": "towards a neighbouring S", "isotope": "17O", "quadrupole_coupling_size_MHz": 9.09, "highest_NQR_line_MHz": 2.65}, "O2": {"Vzz_1e21_V_per_m2": 13.3, "asymmetry": 0.2, "Vzz_axis": "towards a neighbouring S", "isotope": "17O", "quadrupole_coupling_size_MHz": 8.23, "highest_NQR_line_MHz": 2.45}, "O3": {"Vzz_1e21_V_per_m2": 14.4, "asymmetry": 0.46, "Vzz_axis": "towards a neighbouring S", "isotope": "17O", "quadrupole_coupling_size_MHz": 8.89, "highest_NQR_line_MHz": 2.57}}}, "ground_state": {"method": "r²SCAN", "program": "dft", "energy_above_hull_meV_per_atom": 0, "magnetic_order": "none"}, "notes_on_the_results": {"notes": ["By Löwdin's projections, O1's p orbital along the axis of Vzz holds 1.42 electrons, and the two across it 1.78 each on average; O2's p orbital along the axis of Vzz holds 1.45 electrons, and the two across it 1.76 each on average; O3's p orbital along the axis of Vzz holds 1.42 electrons, and the two across it 1.78 each on average. These counts move charge from anions to cations, so they compare only between sites with like neighbours, and to about 0.03 electron. In our tests such counts followed large changes of a gradient, but not always those of about 10%."]}, "run_times": {"this_property": ["r²SCAN single point with electric field gradients (12 atoms, 240 k-points): 25 s on 4 vCPUs (Intel Xeon).", "r²SCAN single point (12 atoms, 240 k-points): 35 s on 4 vCPUs (Intel Xeon).", "Together these used 4.0 vCPU-minutes."]}}